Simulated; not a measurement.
{"formula": "Co5RhAl6", "space_group": "Cmmm", "property": "plasma frequency and Fermi velocity", "method": {"name": "r²SCAN", "program": "The DFT code and BoltzTraP2 26.3.1", "known_error": "In our tests on 28 metals, its plasma frequencies missed the measured ones by 13% in the median and were mostly too high, most of all in the magnets Fe and FeSn, at 1.7 and 2.6 times the measured."}, "notes": ["BoltzTraP2 interpolated the bands from 4152 irreducible k-points. The sums over the Fermi surface are at 300 K, without spin–orbit coupling, averaged over magnetic domains. The plasma frequency is Drude's, unscreened. All electrons are taken to have one mean free path λ, which isn't calculated. Correlations that make electrons heavier are left out.", "These are the figures of the magnetic order that is given, and can change much with that order.", "The remaining notes are on the crystal's structure and ground state.", "r²SCAN puts the magnetic metals Cr, Fe and Co too low in energy beside many of their compounds, so one that has been made can seem unstable, most of all where that element is among its competing phases.", "r²SCAN can give a metal moments that are too large, or that the real one lacks, and can choose the wrong order."], "caution": "The crystal's structure or ground state is in some doubt; see the notes after the results.", "structure": {"cell": {"a": 4.064, "b": 12.198, "c": 5.69}, "sites": [["Co", "2a", 0, 0, 0], ["Co", "4i", 0, 0.3334, 0], ["Co", "4j", 0, 0.3329, 0.5], ["Rh", "2d", 0, 0, 0.5], ["Al", "4l", 0, 0.5, 0.2425], ["Al", "8n", 0, 0.1693, 0.2467]], "relaxed_in": "r²SCAN", "starting_structure": "a calculated one from the Alexandria database"}, "values": {"plasma_frequency_eV": 3.56, "rms_fermi_velocity_1e5_m_per_s": 5.58, "resistivity_times_mean_free_path_1e-16_ohm_m2": 24.2, "lowest_plasma_frequency_eV": 2.93, "highest_plasma_frequency_eV": 3.86, "resistivity_times_mean_free_path_along_best_axis_1e-16_ohm_m2": 20.9, "resistivity_times_mean_free_path_along_worst_axis_1e-16_ohm_m2": 34.2}, "ground_state": {"method": "r²SCAN", "program": "dft", "energy_above_hull_meV_per_atom": 13, "magnetic_order": "antiferromagnetic", "kind_of_order_is_decided_in_this_method": false}, "notes_on_the_results": {"notes": ["The plasma frequency is 3.86 eV along a, 3.82 along b and 2.93 along c, with a root mean square of 3.56. On their own k-mesh, these sums have 0.18 states per eV and atom at the Fermi level.", "The resistivity times λ is 20.9 × 10⁻¹⁶ Ω m² along a, 21.3 along b and 34.2 along c, with a harmonic mean of 24.2.", "The remaining notes are on the crystal's structure and ground state.", "The magnetic order is undecided, since the lowest states are too close to rank with confidence.", "In its magnetic order, a distortion strains the crystal by up to 1.2%, which is averaged out in the structure that is given."]}, "run_times": {"this_property": ["r²SCAN single point with band energies, 26 runs (24 atoms, 288 k-points, spin-polarised): from 40 s to 2.2 min (both of those: bands at 320 k-points) on 16 vCPUs (AMD EPYC), summing to 35 min.", "BoltzTraP2, band interpolation and Boltzmann transport, 4 runs (24 atoms): from 5 s (16 bands, 84 irreducible k-points) to 15 s (20 bands, 1,504 irreducible k-points) on 4 vCPUs (AMD EPYC), summing to 34 s.", "BoltzTraP2, band interpolation and Boltzmann transport (24 atoms, 20 bands, 4,152 irreducible k-points): 52 s on 32 vCPUs (AMD EPYC).", "Together these used 9.9 vCPU-hours."]}}